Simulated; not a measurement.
{"formula": "Fr2NaCeBr6", "space_group": "Fm-3m", "property": "Bader charges", "method": {"name": "r²SCAN+U (U = 1 eV on Ce), with Bader's analysis of the density", "program": "our DFT code", "known_error": "In our tests on over 100 crystals, our DFT code's and VASP's mean charges of an element differed by 0.01 e in the median, and by about 0.3 e at most, in perchlorates, where our DFT code's match a calculation with all the electrons."}, "notes": ["A Bader charge is not an oxidation state: in a salt it's usually smaller, and in an alloy it also counts how the atoms share the space.", "Our own script averages the atoms' charges, and gives any maximum of the density on a bond between two like atoms of a non-metal or metalloid to those atoms.", "The values leave out spin–orbit coupling.", "The remaining notes are on the crystal's structure and ground state.", "Nearly all the compounds of Fr from which the hull is built are copies of like elements' compounds, so a missing competing phase is likelier than usual.", "In our tests on UO₂, CeO₂ and CeF₃, the gap in r²SCAN+U was about 1 to 3 eV too narrow (against the measured gaps in Chen and Kaltsoyannis, J. Phys. Chem. C 126, 11426, 2022; Lukens et al., Chemical Science, 2023; and Itoh et al., Journal of Luminescence, 2009).", "r²SCAN+U can choose the wrong magnetic order, or give one to a crystal that really has none."], "caution": "The crystal's structure or ground state is in some doubt; see the notes after the results.", "values": {"mean_charges_e": {"Fr": 0.89, "Na": 0.88, "Ce": 1.98, "Br": -0.77}, "mean_basin_volumes_Å3": {"Fr": 47.5, "Na": 9.3, "Ce": 20.5, "Br": 43.6}}, "structure": {"cell": {"a": 11.59}, "sites": [["Fr", "8c", 0.25, 0.25, 0.25], ["Na", "4a", 0, 0, 0], ["Ce", "4b", 0.5, 0.5, 0.5], ["Br", "24e", 0.2501, 0, 0]], "relaxed_in": "r²SCAN+U (U = 1 eV on Ce)", "starting_structure": "a guess, made by putting other elements into another crystal's structure, with its cell estimated from like compounds, by learned potentials and a fit to DFT's volumes"}, "ground_state": {"method": "r²SCAN+U", "program": "our DFT code", "energy_above_hull_meV_per_atom": 0, "magnetic_order": "ferromagnetic", "kind_of_order_is_decided_in_this_method": false}, "notes_on_the_results": {"notes": ["The remaining notes are on the crystal's structure and ground state.", "The magnetic order is undecided, since the lowest states are too close to rank with confidence. The spins lie 8.2 Å or more apart and hardly couple, so they would be paramagnetic at all but the lowest temperatures."]}, "run_times": {"this_property": ["Our DFT code, r²SCAN+U single point with Bader charges (10 atoms, 128 k-points, spin-polarised): 31 s on 4 vCPUs (AMD EPYC)."]}}